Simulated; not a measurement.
{"formula": "CaZrIr", "space_group": "P4/nmm", "property": "electric field gradients and quadrupole couplings", "method": {"name": "r²SCAN", "program": "dft", "known_error": "These runs use's own PAW data, which differ from the ground state's."}, "notes": ["The gradients are for atoms at rest. Vzz is the tensor's principal value of largest size. A coupling is the size of eQVzz/h, for the isotope's tabulated quadrupole moment Q (Stone, IAEA, INDC(NDS)-0833, 2021).", "Spin–orbit coupling is left out, which can move the gradients at and beside Ir. In our tests it moved some heavy elements' by next to nothing, and Bi's in Bi₂Se₃ by over half."], "caution": "Some of these results are doubtful; see the notes after them.", "values": {"sites": {"Ca": {"Vzz_1e21_V_per_m2": -1.0, "asymmetry": 0.0, "isotope": "43Ca", "quadrupole_coupling_size_MHz": 0.99, "highest_NQR_line_MHz": 0.212}, "Zr": {"Vzz_1e21_V_per_m2": 5.82, "asymmetry": 0.0, "isotope": "91Zr", "quadrupole_coupling_size_MHz": 24.8, "highest_NQR_line_MHz": 7.44}, "Ir": {"Vzz_1e21_V_per_m2": -1.66, "asymmetry": 0.0, "Vzz_axis": "along c", "isotope": "191Ir", "quadrupole_coupling_size_MHz": 32.7, "highest_NQR_line_MHz": 16.4}}}, "structure": {"origin_choice": 2, "cell": {"a": 4.593, "c": 7.023}, "sites": [["Ca", "2c", 0.25, 0.25, 0.3705], ["Zr", "2a", 0.75, 0.25, 0], ["Ir", "2c", 0.25, 0.25, 0.8078]], "relaxed_in": "r²SCAN", "starting_structure": "a calculated one from the Alexandria database"}, "ground_state": {"method": "r²SCAN", "program": "dft", "energy_above_hull_meV_per_atom": null, "magnetic_order": "none"}, "notes_on_the_results": {"notes": ["By Löwdin's projections in the DFT code, Ir's d orbitals hold 8.14 electrons, and dxy + dx²−y² − (dxz + dyz)/2 − dz² is −0.09, with z along the axis of Vzz. These counts move charge from anions to cations, so they compare only between sites with like neighbours, and to about 0.03 electron. A positive imbalance makes Vzz more positive, but uneven p orbitals, which aren't counted, often outweigh it.", "The gradient at Ir is less sure than the known error says.", "At Ca and Zr, a coarser mesh of k-points may change the gradient by up to a quarter, or by 0.04 × 10²¹ V/m² where it is small.", "The remaining notes are on the crystal's structure and ground state.", "We don't give the energy above the hull, which is in doubt."]}, "run_times": {"this_property": ["r²SCAN single point with electric field gradients (6 atoms, 2,592 k-points): 76 s on 4 vCPUs (Intel Xeon).", "r²SCAN single point with electric field gradients on a coarser k-mesh as a check (6 atoms, 1,200 k-points): 19 s on 4 vCPUs (Intel Xeon).", "r²SCAN single point (6 atoms, 576 k-points): 18 s on 4 vCPUs (AMD EPYC).", "Together these used 7.5 vCPU-minutes."]}}